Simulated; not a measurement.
{"formula": "HgIn2Te4", "space_group": "I-42m", "property": "the gap in a hybrid whose exact exchange follows the crystal's screening at every distance", "method": {"name": "a range-separated dielectric-dependent hybrid, starting from the crystal as relaxed in r²SCAN+rVV10", "program": "dft", "run_in": "DD-RSH-CAM with spin–orbit coupling", "in_general": "DD-RSH-CAM (Chen et al., 2018, Phys. Rev. Materials 2, 073803) has full exact exchange at short range, and at long range a share 1/ε∞, by r²SCAN. Elements beyond Ni bring spin–orbit coupling, except beside some lanthanides. Zero-point motion is omitted. On 37 semiconductors without O or Cu, at measured cells, its mean error was 0.16 eV, and plain HSE06's 0.22. Many oxides' gaps are 0.5 to 1 eV too wide. The DFT code gives the permittivity, the screening and the levels. Our own scripts fit the range, and find the band edges, taking levels between the k-mesh's points from a like hybrid of shorter range.", "caveats": ["Two orderings of Hg and In have been reported. This is the one in I-42m, and the one in I-4 is calculated apart."]}, "values": {"band_gap_by_DD-RSH-CAM_in_eV": 1.07, "excess_of_the_least_direct_gap_over_the_band_gap_by_DD-RSH-CAM_in_eV": 0, "electronic_permittivity_by_r²SCAN": 9.85, "inverse_range_of_the_screening_in_Å⁻¹": 1.13}, "structure": {"cell": {"a": 6.217, "c": 12.663}, "sites": [["Hg", "2a", 0, 0, 0], ["In", "4d", 0, 0.5, 0.25], ["Te", "8i", 0.2794, 0.2794, 0.1131]], "relaxed_in": "r²SCAN+rVV10", "starting_structure": "a guess, made by ordering Hg and In as in a defect stannite, in the cell of an entry of the Crystallography Open Database"}, "notes_on_the_results": {"notes": ["The DFT code calculated the crystal as relaxed in r²SCAN+rVV10, with no atom moved, and made its orbitals self-consistent in the dielectric-dependent hybrid DD-RSH-CAM. Here its share of exact exchange falls from 100% at short range to 10.2% at long range, and the rest is PBE's. The share is half way down when two electrons are 0.42 Å apart.", "The share at long range is the inverse of the electronic permittivity, which by perturbation theory in r²SCAN is 9.85, the mean of the principal values 9.73, 9.91 and 9.91.", "The inverse range, μ = 1.13 Å⁻¹, is fitted to the screening, as calculated at 1024 wavevectors in the random-phase approximation on r²SCAN's bands.", "Band gap in DD-RSH-CAM, with spin–orbit coupling: 1.07 eV, direct, at Γ. Without the coupling the band gap is 1.36 eV."]}, "run_times": {"this_calculation": ["r²SCAN DFPT permittivity and Born charges with their ground state (7 atoms, 5×5×5 k-mesh, 10×10×10 non-uniform k-mesh for the field's response in a reduced basis): 2.6 min on 16 vCPUs (AMD EPYC).", "RPA@r²SCAN dielectric matrix at one q-point with its ground state (7 atoms, 4 k-points, 1,021 empty bands, 150 eV screening cutoff): 16 s on 16 vCPUs (AMD EPYC).", "DD-RSH-CAM single point (7 atoms, 75 k-points): 37 s on 16 vCPUs (AMD EPYC).", "DD-RSH-CAM's screened stand-in single point with band energies (7 atoms, 75 k-points, bands at 4 k-points): 2.6 min on 16 vCPUs (Intel Xeon).", "r²SCAN+SOC single point with band energies (7 atoms, 75 k-points, with a search for the band edges over many further k-points): 87 s on 16 vCPUs (Intel Xeon).", "DD-RSH-CAM+SOC single point (7 atoms, 75 k-points): 7.2 min on 16 vCPUs (Intel Xeon).", "Together these used 3.9 vCPU-hours."]}}